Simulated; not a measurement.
{"formula": "ScCo2RuB", "space_group": "P4/mmm", "property": "Mössbauer parameters", "of": {"nucleus": "99Ru"}, "method": {"name": "r²SCAN", "program": "dft", "known_error": "In our tests its isomer shifts missed 11 measured ones by 0.06 mm/s on average, of a range of 1.9."}, "notes": ["The parameters are for atoms at rest. Velocities are for the γ ray of 89.4 keV. The coupling is eQVzz, for the excited level's tabulated quadrupole moment Q of +231 mb (Stone, IAEA, INDC(NDS)-0833, 2021).", "The hyperfine field rests on the calculated magnetic order, leaves out its orbital and dipolar parts, which can be as large, and isn't given as a value. In our tests on two oxides, with parallel spins, it was 0.9 and 2.9 times the measured one.", "The isomer shift is against Ru metal, from the density at the nucleus by a straight line that is fitted to the measured shifts of 11 sites. Four of those are complex ions, which we calculated in salts of our own choice. We haven't compared this nucleus's calculated couplings with measured ones.", "The gradients are those of the magnetic state, whose order, uneven filling of the orbitals or slight distortion can give a site a gradient or an asymmetry that the structure's symmetry forbids.", "The remaining notes are on the crystal's structure and ground state.", "r²SCAN puts the magnetic metals Cr, Fe and Co too low in energy beside many of their compounds, so one that has been made can seem unstable, most of all where that element is among its competing phases.", "r²SCAN can give a metal moments that are too large, or that the real one lacks, and can choose the wrong order."], "values": {"sites": {"Ru": {"isomer_shift_mm_per_s": -0.18, "quadrupole_coupling_mm_per_s": -0.8, "Vzz_1e21_V_per_m2": -10.3, "asymmetry": 0, "Vzz_axis": "along c (towards a neighbouring B)", "contact_hyperfine_field_T": null}}}, "structure": {"cell": {"a": 3.884, "c": 4.08}, "sites": [["Sc", "1a", 0, 0, 0], ["Co", "2e", 0, 0.5, 0.5], ["Ru", "1c", 0.5, 0.5, 0], ["B", "1d", 0.5, 0.5, 0.5]], "relaxed_in": "r²SCAN", "starting_structure": "a calculated one from the Alexandria database"}, "ground_state": {"method": "r²SCAN", "program": "dft", "energy_above_hull_meV_per_atom": 100, "magnetic_order": "ferromagnetic"}, "notes_on_the_results": {"notes": ["At Ru the calculation gives a contact hyperfine field of −25.0 T, counted as positive along the crystal's net spin moment.", "By Löwdin's projections, Ru's d orbitals hold 7.47 electrons, and dxy + dx²−y² − (dxz + dyz)/2 − dz² is +0.35, with z along the axis of Vzz. These counts move charge from anions to cations, so they compare only between sites with like neighbours, and to about 0.03 electron. A positive imbalance makes Vzz more positive, but uneven p orbitals, which aren't counted, often outweigh it."]}, "run_times": {"this_property": ["r²SCAN single point with electric field gradients (5 atoms, 6,300 k-points, spin-polarised): 24 s on 16 vCPUs (AMD EPYC).", "r²SCAN single point with electric field gradients (5 atoms, 2,816 k-points, spin-polarised): 1.8 min on 4 vCPUs (Intel Xeon).", "r²SCAN single point (5 atoms, 1,452 k-points, spin-polarised): 69 s on 4 vCPUs (Intel Xeon).", "Together these used 18 vCPU-minutes."]}}